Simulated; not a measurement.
{"material": "amorphous Ti₈₈Nb₁₂ oxide", "nominal_atomic_percent": {"Nb": 3.92, "O": 67.32, "Ti": 28.76}, "how_its_cells_were_made": "The learned potential PET-MAD-S 1.6 cooled 6 melts of about 101 atoms (starting temperature 2700 to 3100 K) at 59 to 68 K/ps, with its pressure corrected to DFT's, to 45% of their starting temperature, and then to 300 K in a few ps. VASP, in r²SCAN+rVV10 without spin, then relaxed each glass's atoms and volume at 0 K. Springs kept the hot anions from pairing. So fast a quench leaves more disorder than a real glass has, and the composition may really crystallise or unmix.", "cell": "Number 4 of 6. One cell's values scatter about the glass's.", "atoms_in_the_cell": {"Nb": 4, "O": 68, "Ti": 29}, "structure": {"method": "A learned potential's quench, last relaxed in r²SCAN+rVV10 by our DFT code.", "cubic_cell_side_angstrom": 10.512, "positions_angstrom": {"Nb": [[9.19, 5.81, 0.67], [1.44, 8.27, 6.66], [4.25, 3.22, 6.74], [8.55, 1.68, 3.5]], "O": [[4.09, 1.45, 6.51], [1.74, 5.28, 3.96], [1.74, 8.08, 8.48], [2.14, 6.61, 6.24], [2.95, 9.29, 6.09], [7.72, 6.95, 7.09], [6.19, 0.26, 8.01], [6.96, 2.86, 3.78], [5.12, 9.51, 0.3], [3.34, 5.55, 1.95], [7.63, 9.47, 0.77], [9.93, 0.85, 0.3], [2.76, 8.23, 0.69], [8.96, 10.04, 8.68], [5.76, 1.6, 10.34], [10.49, 5.36, 5.29], [1.37, 10.28, 2.41], [8.4, 9.38, 6.34], [0.66, 5.88, 0.14], [0.93, 3.14, 5.56], [10.39, 2.03, 7.95], [2.73, 6.09, 9.58], [9.78, 7.7, 9.69], [8.63, 4.44, 6.9], [9.25, 10.21, 2.86], [3.88, 9.89, 3.72], [4.56, 3.01, 2.36], [2.76, 4.03, 7.59], [7.71, 5.52, 4.78], [5.82, 4.06, 5.98], [8.23, 4.23, 1.37], [5.33, 3.1, 8.35], [2.26, 7.72, 3.3], [3.42, 4.05, 5.13], [4.73, 8.4, 7.87], [5.02, 6.88, 0.5], [5.41, 6.81, 5.68], [7.77, 6.9, 1.11], [7.38, 0.3, 4.44], [9.41, 7.41, 4.3], [0.78, 10.31, 7.31], [7.24, 8.37, 4.08], [10.02, 2.47, 2.41], [7.0, 7.96, 9.07], [0.53, 4.79, 7.96], [7.73, 1.73, 1.64], [1.07, 9.72, 10.23], [5.25, 5.68, 8.5], [0.08, 7.9, 1.76], [10.09, 7.51, 7.01], [8.23, 2.59, 9.44], [3.37, 0.04, 8.76], [3.24, 1.05, 0.78], [1.86, 0.86, 4.97], [0.11, 3.5, 10.23], [9.18, 3.19, 4.53], [5.15, 7.85, 3.03], [3.13, 3.71, 10.26], [5.92, 5.3, 2.96], [5.6, 4.14, 0.43], [7.45, 2.05, 6.74], [1.83, 3.1, 2.87], [10.22, 5.38, 2.55], [5.6, 9.87, 5.76], [5.76, 0.35, 2.56], [0.59, 8.9, 4.89], [9.67, 0.79, 5.06], [8.77, 5.2, 9.49]], "Ti": [[0.55, 1.34, 6.08], [3.28, 9.99, 10.45], [3.63, 7.31, 2.08], [0.52, 6.9, 3.41], [0.29, 3.89, 3.68], [6.64, 1.96, 8.63], [8.78, 8.2, 8.26], [8.99, 9.29, 4.51], [1.25, 7.62, 10.15], [6.52, 8.07, 0.26], [3.18, 4.14, 3.24], [5.85, 7.05, 7.5], [4.44, 5.42, 10.1], [1.74, 4.78, 6.05], [7.48, 3.72, 5.52], [0.01, 9.81, 1.46], [4.26, 2.56, 0.6], [6.33, 6.72, 4.17], [9.49, 3.79, 8.39], [9.06, 6.26, 5.91], [5.67, 9.62, 3.88], [10.5, 0.35, 8.9], [1.61, 4.62, 9.49], [6.46, 3.89, 2.11], [4.28, 10.04, 7.22], [7.17, 0.21, 6.36], [2.15, 9.84, 4.07], [9.31, 2.52, 0.63], [6.49, 0.31, 0.99]]}}, "density": {"method": "The volume that VASP's r²SCAN+rVV10 gave after the learned potential's quench.", "known_error": "It was 4% from the measured density (root mean square) in 45 oxide glasses and dense films.", "g_per_cm3": 4.07}, "thermal_conductivity": {"method": "Calculated by the harmonic theory of Allen and Feldman, in r²SCAN+rVV10 without spin, by our plane-wave PAW DFT code. That relaxed the cell's atoms again at its volume, to 0.003 eV/Å, and found its force constants by perturbation theory, at 500 eV and Γ. They were interpolated to 4×4×4 wavevectors, with the long-ranged forces of the Born charges. A mode's diffusivity sums its couplings to the others by the heat flux, and we gave that sum's delta function a Gaussian's standard deviation of 1.2 meV, which is four spacings of the lower half of the modes. The modes have Bose–Einstein statistics, and the structure is frozen at every temperature. Anharmonicity, the long free paths of sound waves, any electrons' heat and a film's interfaces are left out.", "known_error": "It usually reads low, and it failed its check on films. For about 55 bulk oxide glasses at room temperature, it gave a median 0.8 of the measured value, and 0.65 to 1.1 for eight in ten. About a quarter of those were measured as diffusivities, which we multiplied by our own heat capacities. For 19 oxide and nitride films the median was 0.8 too, but that range was 0.5 to 1.6, and it predicted the changes between one laboratory's films no better than assuming none. In–Zn and In–Ga–Zn oxides read 0.45 to 0.75, and no oxide of Hf or Zr could be checked. Other temperatures are nearly unchecked, and the cold values can be much lower still, as Si₃N₄'s was at 100 K.", "at_300_k_w_per_m_k": 1.17, "along_x_y_and_z_at_300_k_w_per_m_k": [1.17, 1.2, 1.13], "by_temperature_w_per_m_k": {"100 K": 0.517, "150 K": 0.767, "200 K": 0.948, "250 K": 1.08, "300 K": 1.17, "400 K": 1.29, "500 K": 1.35, "600 K": 1.39}}, "dielectric_response": {"method": "Perturbation theory in r²SCAN+rVV10 by our DFT code, on a shifted 2×2×2 mesh, with the ions' part from the harmonic modes at Γ. One soft mode can dominate that part in a cell.", "known_error": "These weren't themselves checked against measurements. In 356 oxide cells both constants were a median 2% above those of a method in VASP, whose static constant erred by about 25% against measured oxides. That one was 1.6 to 1.8 times too high for five of nine films with much La or Zr, and only 0.4 to 0.6 of the four highest measured constants, those of Nb₂O₅, SrTa₂O₆, LaLuO₃ and a bismuth borate.", "electronic_dielectric_constant": 5.64, "static_dielectric_constant": 32.2, "mean_born_charges_e": {"Nb": 6.61, "O": -2.68, "Ti": 5.38}}, "run_times": ["r²SCAN+rVV10 relaxation, perturbation theory with a field and Allen–Feldman sums in our DFT code (101 atoms): 557 s on 16 vCPUs (AMD EPYC)."]}